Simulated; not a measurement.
{"formula": "Na4LiCe3O8", "space_group": "R-3m", "property": "relaxed structure and formation energy", "method": {"name": "r²SCAN+U (U = 1 eV on Ce)", "program": "dft", "known_error": "On oxides and halides of Ce and uranium in our tests, it missed measured formation enthalpies by 0.04 eV per atom on average."}, "notes": ["A learned potential took the relaxation's first steps, and DFT finished it. No distortion of lower symmetry was looked for, except any that an order of spins or orbitals brings, so the crystal may be unstable against one.", "The hull is built from a list of measured and predicted phases of these elements, in the same method. Most of those were relaxed by a learned potential and then loosely by DFT, which in a few left the potential's cell as it was.", "The energies of the metals with a U, and of O₂, F₂ and Cl₂, each have a shift that is fitted to measured formation enthalpies.", "The states at the Fermi level are averaged over about 0.1 eV.", "A label such as Na1 counts that element's sites, in the structure's order.", "The formation energy is relative to bcc Na, bcc Li, Ce's fitted energy and O₂'s fitted energy.", "Our list of phases has no other structure of this formula, so none was compared.", "r²SCAN+U can choose the wrong magnetic order, or give one to a crystal that really has none.", "The moment on Ce is the spin alone, without the orbital moment, which opposes the spin and is usually larger."], "caution": "Some of these results are doubtful; see the notes after them.", "values": {"formation_energy_eV_per_atom": -2.762, "energy_above_hull_meV_per_atom": 67, "band_gap_eV": 0.0, "states_at_fermi_level_per_eV_per_atom": 0.51, "unenhanced_sommerfeld_coefficient_mJ_per_K2_per_mol_of_atoms": 1.2, "density_g_per_cm3": 4.71, "volume_Å3_per_atom": 14.26, "magnetic_order": "ferromagnetic", "kind_of_order_is_decided_in_this_method": false, "net_moment_μB_per_formula_unit": 1.0, "dimensions_of_bonding": 3, "is_polar": false, "nearest_neighbours_Å": {"Ce–O": 2.28, "Li–O": 2.41, "Na–O": 2.46}, "neighbours": {"Na1": "6 O at 2.46 Å [NaO₆ octahedron, angles 84 to 96°]", "Na2": "6 O (2 at 2.51 and 4 at 2.58 Å) [NaO₆ octahedron, angles 86 to 94°]", "Li": "6 O at 2.41 Å [LiO₆ octahedron, angles 82 to 98°]", "Ce": "6 O (4 at 2.28 and 2 at 2.35 Å) [CeO₆ octahedron, angles 83 to 97°]", "O1": "3 Ce at 2.35 Å and 3 Na at 2.51 Å", "O2": "2 Ce at 2.28 Å, 1 Li at 2.41 Å and 3 Na (1 at 2.46 and 2 at 2.58 Å)"}, "shortest_distances_of_other_pairs_Å": {"Na–Li": 3.39, "Na–Ce": 3.39, "Na–Na": 3.47, "Li–Ce": 3.47, "Ce–Ce": 3.47}, "lowest_mixture_of_other_formulas": [{"formula": "Na2CeO3", "space_group": "C2/c", "share_of_atoms": 0.637, "formation_energy_eV_per_atom": -2.722, "structure_is_from": "the Materials Project"}, {"formula": "NaCeO2", "space_group": "I4_1/amd", "share_of_atoms": 0.15, "formation_energy_eV_per_atom": -2.999, "structure_is_from": "the Materials Project"}, {"formula": "Ce7O12", "space_group": "R-3", "share_of_atoms": 0.119, "formation_energy_eV_per_atom": -3.819, "structure_is_from": "the Materials Project"}, {"formula": "Li2O", "space_group": "Fm-3m", "share_of_atoms": 0.094, "formation_energy_eV_per_atom": -2.031, "structure_is_from": "the Materials Project"}], "energy_above_that_mixture_meV_per_atom": 67}, "structure": {"cell": {"a": 6.933, "c": 16.442}, "sites": [["Na", "3a", 0, 0, 0], ["Na", "9e", 0.5, 0, 0], ["Li", "3b", 0, 0, 0.5], ["Ce", "9d", 0.5, 0, 0.5], ["O", "6c", 0, 0, 0.2417], ["O", "18h", 0.1578, 0.8422, 0.0951]], "relaxed_in": "r²SCAN+U (U = 1 eV on Ce)", "before_relaxation": {"source": "a calculated one from the Alexandria database", "space_group": "R-3m", "cell": {"a": 6.98, "c": 16.644}, "sites": [["Na", "3a", 0, 0, 0], ["Na", "9e", 0.5, 0, 0], ["Li", "3b", 0, 0, 0.5], ["Ce", "9d", 0.5, 0, 0.5], ["O", "6c", 0, 0, 0.2406], ["O", "18h", 0.1573, 0.8427, 0.096]]}}, "notes_on_the_results": {"notes": ["One compound that might be among its lowest competing phases, Ce₁₆O₂₇ (from the Materials Project, space group P1, with 86 atoms in its primitive cell), went uncalculated, so the energy above the hull may be too low.", "Through its 6 O, Na1 shares edges with 6 Na and 6 Ce, and corners with 6 Li. Through its 6 O, Na2 shares edges with 6 Na, 2 Li and 4 Ce, and corners with 6 Ce. Through its 6 O, Li shares edges with 6 Na and 6 Ce, and corners with 6 Na. Through its 6 O, Ce shares edges with 6 Na, 2 Li and 4 Ce, and corners with 6 Na.", "The magnetic order is undecided, since the lowest states are too close to rank with confidence.", "Occupations of the f shells' natural orbitals, out of 1 for each spin, with U = 1 eV on Ce: Ce, majority 0.33, 0.11, 0.09, 0.06, 0.03, 0.02 × 2 and minority 0.09, 0.08, 0.05, 0.03, 0.02 × 2, 0.00.", "The electrons with a U may settle in several states, and this is the lowest that a search found in this cell.", "Any gap is under 0.05 eV. Its Fermi level lies about 0.1 eV above a gap of about 2.3 eV, with 1 electron between them for every 16 atoms, and about 0.1 eV below a gap of about 0.7 eV, with 2 holes between them for every 16 atoms.", "The crystal comes out as a metal with its U, which suits insulators: a U favours moments, and an order of charges or orbitals that would open a gap can be missed."]}, "run_times": {"relaxation_and_ground_state": ["The learned potential PET-MAD, first guess at the structure, which DFT may not use (16 atoms): 10 s on 4 vCPUs (Intel Xeon).", "r²SCAN+U single point, 8 runs (16 atoms): from 17 s (3×3×3 k-mesh, spin-polarised, light settings) to 53 s (128 k-points, spin-polarised, light settings) on 4 vCPUs (Intel Xeon), summing to 5.0 min.", "r²SCAN+U single point, 7 runs (spin-polarised): from 12 s (32 atoms, 49 k-points, light settings) to 5.3 min (32 atoms, 54 k-points, light settings) on 16 vCPUs (Intel Xeon), summing to 14 min.", "r²SCAN+U search for the lowest filling of the orbitals, 2 runs (16 atoms, 16 k-points, spin-polarised, light settings): 18 to 68 s each on 4 vCPUs (Intel Xeon).", "r²SCAN+U relaxation (16 atoms, 243 k-points, spin-polarised, 5 steps): 1.9 min on 16 vCPUs (Intel Xeon).", "r²SCAN+U single point with band energies, 2 runs (16 atoms, 1,024 k-points, spin-polarised): 91 s (bands at 6 k-points) and 2.3 min (bands at 111 k-points) on 16 vCPUs (Intel Xeon).", "Together these used 5.6 vCPU-hours."]}}